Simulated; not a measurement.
{"formula": "PtF4", "space_group": "Fdd2", "property": "doping limits", "method": {"name": "r²SCAN supercells of the charged native defects, at one k-point, corrected for their size, and set against HSE06's band edges", "program": "VASP 6.6.1, with our DFT code for the band edges and the permittivity, and pydefect 0.10.1 for the correction", "known_error": "Where two crystals' limits differed by 0.75 eV or more, the one with the lower value had reached the higher measured carrier density in 26 of 26 p-type pairs, mostly against three oxides, and 36 of 47 n-type ones, and in wide gaps the limits can be too hopeful by 0.7 eV or more."}, "notes": ["The limits are from vacancies of Pt and F; interstitial Pt and F; the antisites F on Pt and Pt on F. Net charges are in brackets, with any spin. With its electrons paired, each is taken at its usual charges, or, if it has none, at growing charges of both signs, up to one that is too great for it, and beyond 4 only as far as its ions' full charges lead. Unpaired electrons are tried where one of those states has a level for them. A listed state needn't be the defect's stable one anywhere in the gap, and at a high charge may include carriers that the host traps beside it. The supercell has 60 atoms, and its images lie 9.6 Å apart. There, at one mean-value k-point, away from Γ, VASP relaxed 75 defect structures with PBEsol, and then, with r²SCAN, each defect's best at each charge that it held. A relaxation stops, often at its first step in the second functional, once it is predicted to gain under 4 meV more in the first or 8 meV in the second, and that gain is counted. One that runs out of steps may have up to 50 meV left. The size correction (after Kumagai and Oba) uses a static permittivity of 3.4 to 5.0 by axis.", "A limit is the Fermi level at which the first of these native defects costs nothing, and says nothing of whether a dopant dissolves or is shallow. The growth may be as rich in F as the element is at 0 K, and isn't limited by the hot gas.", "The remaining notes are on the crystal's structure and ground state.", "In our tests on compounds of Rh, Ir, Pd, Pt or Au with oxygen or a halogen, the gap in r²SCAN was typically 30 to 50% narrower than HSE06's, which may itself be too wide.", "With spin–orbit coupling a gap in r²SCAN is usually too narrow, so it needn't be nearer the real one than the gap without."], "caution": "Some of these results are doubtful; see the notes after them.", "values": {"host_band_gap_eV": 3.43, "p_type_limit_above_valence_band_eV": -1.42, "n_type_limit_below_conduction_band_eV": null, "growth_for_these_limits": "the best for each doping", "are_only_lower_bounds": true}, "structure": {"cell": {"a": 9.289, "b": 9.564, "c": 5.739}, "sites": [["Pt", "8a", 0, 0, 0], ["F", "16b", 0.1181, 0.0858, 0.7768], ["F", "16b", 0.1199, 0.0878, 0.2601]], "relaxed_in": "r²SCAN", "starting_structure": "a measured one from the Crystallography Open Database"}, "ground_state": {"method": "r²SCAN", "program": "our DFT code", "energy_above_hull_meV_per_atom": 0, "magnetic_order": "none"}, "notes_on_the_results": {"notes": ["Aligned by the mean electrostatic potential, HSE06's valence-band top lies 1.12 eV below r²SCAN's, and its conduction-band bottom 0.56 eV above r²SCAN's, whose gap is 1.75 eV with the supercell's settings. These values leave out spin–orbit coupling, which narrows the ground state's gap by 0.13 eV. In compounds of Pt, HSE06's gap may err either way, and the limits with it, which we haven't checked. The chemical potentials are bounded by the crystal's competing phases, calculated in our DFT code with r²SCAN at 0 K. Any lower form of its own formula is ignored.", "p-type limit: −1.42 eV, counted from the valence-band top into the gap, and so inside the band. Only with the Fermi level there would interstitial Pt (3+, spin 1/2) cost nothing. This is in the growth that favours p-type doping most, with chemical potentials, counted from the elements at 0 K, of −4.40 eV for Pt and −0.70 eV for F, in equilibrium with solid PtF₆ from the Materials Project.", "In that growth, with the Fermi level at the valence-band top, the formation energies, in the order in which the donors would pin it, are 4.27 eV for interstitial Pt (3+, spin 1/2), 5.25 eV for Pt on F (3+), 7.36 eV for interstitial Pt (4+), 4.70 eV for interstitial Pt (2+), 4.70 eV for Pt on F (2+, spin 1/2), 3.28 eV for F on Pt (+), 3.30 eV for the F vacancy (+), 3.33 eV for interstitial F (+), 4.88 eV for interstitial Pt (+, spin 1/2) and 5.65 eV for Pt on F (+, spin 1). Where a defect costs more at a greater charge, by these energies it never takes that charge with the Fermi level in the gap. Interstitial Pt (3+, spin 1/2) has 6 F at 1.98 to 2.19 Å.", "n-type limit: not settled, since the whole cell rearranged around the Pt vacancy (4−) and one form of F on Pt (3−), which might pin first. The structures that did settle put it at −0.63 eV or more, counted from the conduction-band bottom into the gap. Only with the Fermi level at that value would the F vacancy (−) and interstitial F (−) cost nothing. This is with chemical potentials, counted from the elements at 0 K, of −2.96 eV for Pt and −1.06 eV for F.", "In that growth, with the Fermi level at the conduction-band bottom, the formation energies, in the order in which the acceptors would pin it, are 0.63 eV for the F vacancy (−), 0.63 eV for interstitial F (−), 3.10 eV for F on Pt (3−), 2.79 eV for F on Pt (2−, spin 1/2), 7.45 eV for Pt on F (4−, spin 3/2), 6.03 eV for Pt on F (3−, spin 1), 4.74 eV for Pt on F (2−, spin 1/2), 3.67 eV for F on Pt (−, spin 1) and 4.87 eV for Pt on F (−). Where a defect costs more at a greater charge, by these energies it never takes that charge with the Fermi level in the gap. Around the F vacancy (−), its nearest Pt (at first 1.88 Å away) moves about 0.2 Å inwards.", "The F vacancy (2+), F on Pt (3+), F on Pt (2+), Pt on F (5+) and Pt on F (4+) are left out, since each doesn't hold that charge here, and takes electrons from the valence band or from distant atoms. F on Pt (5−) and F on Pt (4−) are left out, since each doesn't hold that charge here, and gives electrons to the conduction band or to distant atoms. Whether a defect holds a charge was tested only in PBEsol or r²SCAN, so a state that is left out might be held with the Fermi level between r²SCAN's band edge and HSE06's. The p-type limit lies beyond r²SCAN's own band edge, so such a state could pin the Fermi level sooner. One of the runs for F on Pt (5−) gave no usable energy, so a cheaper form may have been missed. A hole or an electron in a wide orbital that is made of a band's own states is taken to move with that band's edge from r²SCAN to HSE06. The formation energies above include that change, which is 2.24 eV for the F vacancy (+), 2.24 eV for interstitial F (+), 2.24 eV for interstitial Pt (4+), 0.56 eV for Pt on F (3−, spin 1) and 0.56 eV for Pt on F (4−, spin 3/2). Far inside a band, a charge state that wasn't calculated can form first. So may one that the defect doesn't hold at the band's edge. Such a limit can therefore be too hopeful, by up to about 1 eV.", "A separate study of interstitial F found a state at a charge of +1 that isn't counted here. In the same growth it would put the p-type limit at −1.03 eV, so the one that is given may be too hopeful."]}, "run_times": {"this_property": ["Our DFT code, r²SCAN single point (10 atoms, 72 k-points): 7 s on 4 vCPUs (AMD EPYC).", "Our DFT code, HSE06 single point with band energies (10 atoms, 105 k-points, bands at 3 k-points): 53 s on 16 vCPUs (AMD EPYC).", "Our DFT code, r²SCAN single point with band energies (10 atoms, 189 k-points, bands at 4 k-points): 26 s on 4 vCPUs (Intel Xeon).", "Our DFT code, r²SCAN DFPT Γ-point phonons, permittivity and Born charges with their ground state (10 atoms, 5×5×5 k-mesh, further k-points of its own for the field's response): 24 s on 16 vCPUs (AMD EPYC).", "pydefect, finite-size charge corrections, 101 runs: 2 to 4 s each on 4 vCPUs (AMD EPYC), summing to 5.0 min.", "Its runs, timed or not, include those on the perfect crystal, and any on an element, but not those behind its hull of competing phases."]}}